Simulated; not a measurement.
{"formula": "SrPuGe", "space_group": "P4/nmm", "property": "Bader charges", "method": {"name": "r²SCAN, with Bader's analysis of the density", "program": "our DFT code", "known_error": "In our tests on over 100 crystals, our DFT code's and VASP's mean charges of an element differed by 0.01 e in the median, and by about 0.3 e at most, in perchlorates, where our DFT code's match a calculation with all the electrons."}, "notes": ["A Bader charge is not an oxidation state: in a salt it's usually smaller, and in an alloy it also counts how the atoms share the space.", "Our own script averages the atoms' charges, and gives any maximum of the density on a bond between two like atoms of a non-metal or metalloid to those atoms.", "Electrons between the atoms, as in an electride, count as an atom's unless the density has a maximum there.", "The values leave out spin–orbit coupling.", "The remaining notes are on the crystal's structure and ground state.", "A partly filled 5f shell has several states in r²SCAN, and a calculation can end in one that is up to 0.1 eV per atom above the lowest, with another gap and another ranking of the magnetic orders. In our tests, r²SCAN's volumes for metals with moments on plutonium ran from 6% too small to 10% too large.", "The ground state's moments on plutonium are the spins alone, without the orbital moments that spin–orbit coupling brings. The real moments on plutonium, and their order, may be quite different, and in many such metals they vanish.", "DFT can miss strong correlation in the 5f bands of plutonium, so the real states at the Fermi level may be quite different.", "r²SCAN can give a metal moments that are too large, or that the real one lacks, and can choose the wrong order."], "values": {"mean_charges_e": {"Sr": 1.29, "Pu": 0.6, "Ge": -1.89}, "mean_basin_volumes_Å3": {"Sr": 22.3, "Pu": 26.5, "Ge": 39.4}}, "structure": {"origin_choice": 2, "cell": {"a": 4.614, "c": 8.283}, "sites": [["Sr", "2c", 0.25, 0.25, 0.3582], ["Pu", "2a", 0.75, 0.25, 0], ["Ge", "2c", 0.25, 0.25, 0.7555]], "relaxed_in": "r²SCAN", "starting_structure": "a calculated one from the Alexandria database"}, "ground_state": {"method": "r²SCAN", "program": "our DFT code", "energy_above_hull_meV_per_atom": 28, "magnetic_order": "ferromagnetic"}, "run_times": {"this_property": ["Our DFT code, r²SCAN single point with Bader charges (6 atoms, 512 k-points, spin-polarised): 31 s on 4 vCPUs (AMD EPYC)."]}}